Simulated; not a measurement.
{"formula": "Zr3AsTe3", "space_group": "P2_1/m", "property": "relaxed structure and formation energy", "method": {"name": "r²SCAN+rVV10", "program": "dft"}, "notes": ["A learned potential took the relaxation's first steps, and DFT finished it. No distortion of lower symmetry was looked for, except any that an order of spins or orbitals brings, so the crystal may be unstable against one.", "The values with spin–orbit coupling rest on a further run, with no atom moved. All the others leave it out.", "The hull is built from a list of measured and predicted phases of these elements, in the same method. Most of those were relaxed by a learned potential and then loosely by DFT, which in a few left the potential's cell as it was.", "In our tests the cohesive energies of 22 transition metals missed by 0.4 eV per atom on average, and a compound carries its elements' errors in proportion.", "The states at the Fermi level are averaged over about 0.1 eV.", "A label such as Zr1 counts that element's sites, in the structure's order.", "The formation energy is relative to ω-Zr (lower in r²SCAN+rVV10 than its usual form), grey As and trigonal Te.", "Our list of phases has no other structure of this formula, so none was compared."], "values": {"formation_energy_eV_per_atom": -1.143, "energy_above_hull_meV_per_atom": 16, "cohesive_energy_eV_per_atom": 5.22, "band_gap_eV": 0.0, "states_at_fermi_level_per_eV_per_atom": 0.46, "unenhanced_sommerfeld_coefficient_mJ_per_K2_per_mol_of_atoms": 1.08, "density_g_per_cm3": 6.69, "volume_Å3_per_atom": 25.93, "magnetic_order": "none", "formation_energy_with_spin_orbit_eV_per_atom": -1.138, "band_gap_with_spin_orbit_eV": 0.0, "states_at_fermi_level_with_spin_orbit_per_eV_per_atom": 0.46, "dimensions_of_bonding": 3, "is_polar": false, "nearest_neighbours_Å": {"Zr–As": 2.64, "Zr–Te": 2.86}, "neighbours": {"Zr1": "3 As (2 at 2.66 and 1 at 2.69 Å), 3 Te (1 at 2.94 and 2 at 3.04 Å) and 1 Zr at 3.49 Å [ZrAs₃Te₃ octahedron, angles 81 to 97°]", "Zr2": "1 As at 2.66 Å, 5 Te (2 at 2.90, 2 at 2.93 and 1 at 2.99 Å) and 4 Zr (2 at 3.71 and 2 at 3.79 Å) [ZrAsTe₅ octahedron, angles 82 to 94°]", "Zr3": "2 As at 2.64 Å, 4 Te (1 at 2.86, 1 at 2.93 and 2 at 3.06 Å) and 3 Zr (1 at 3.49 and 2 at 3.71 Å) [ZrAs₂Te₄ octahedron, angles 81 to 98°]", "As": "6 Zr (2 at 2.64, 3 at 2.66 and 1 at 2.69 Å)", "Te1": "4 Zr (2 at 2.93, 1 at 2.94 and 1 at 2.99 Å)", "Te2": "5 Zr (1 at 2.93, 2 at 3.04 and 2 at 3.06 Å)", "Te3": "3 Zr (1 at 2.86 and 2 at 2.90 Å)"}, "lowest_mixture_of_other_formulas": [{"formula": "Zr2AsTe2", "space_group": "R-3m", "share_of_atoms": 0.714, "formation_energy_eV_per_atom": -1.193, "structure_is_by_analogy": true}, {"formula": "ZrTe", "space_group": "P-6m2", "share_of_atoms": 0.286, "formation_energy_eV_per_atom": -1.074, "structure_is_from": "the Materials Project"}], "energy_above_that_mixture_meV_per_atom": 16}, "structure": {"cell": {"a": 8.11, "b": 3.983, "c": 11.24, "beta": 90.54}, "sites": [["Zr", "2e", 0.0998, 0.25, 0.1175], ["Zr", "2e", 0.1156, 0.25, 0.6423], ["Zr", "2e", 0.6694, 0.25, 0.1248], ["As", "2e", 0.1174, 0.25, 0.8787], ["Te", "2e", 0.1488, 0.25, 0.3774], ["Te", "2e", 0.6171, 0.25, 0.8665], ["Te", "2e", 0.6262, 0.25, 0.377]], "relaxed_in": "r²SCAN+rVV10", "before_relaxation": {"source": "a calculated one from the Alexandria database", "space_group": "P2_1/m", "cell": {"a": 8.183, "b": 3.985, "c": 11.283, "beta": 91.06}, "sites": [["Zr", "2e", 0.1017, 0.25, 0.1171], ["Zr", "2e", 0.1127, 0.25, 0.6423], ["Zr", "2e", 0.6682, 0.25, 0.1215], ["As", "2e", 0.1167, 0.25, 0.8787], ["Te", "2e", 0.1527, 0.25, 0.3782], ["Te", "2e", 0.6154, 0.25, 0.862], ["Te", "2e", 0.6285, 0.25, 0.3753]]}}, "notes_on_the_results": {"notes": ["Through its 3 As and 3 Te, Zr1 shares edges with 10 Zr, and corners with 6 Zr (Zr–As/Te–Zr 167 to 179°). Through its 1 As and 5 Te, Zr2 shares edges with 8 Zr, and corners with 2 Zr (Zr–As/Te–Zr 167 to 177°). Through its 2 As and 4 Te, Zr3 shares edges with 10 Zr, and corners with 4 Zr (Zr–As/Te–Zr 175 to 179°).", "The relaxed crystal is itself among the listed phases, one from Alexandria.", "No lower state came from starting with parallel or opposed spins."], "on_the_method": {"known_error": "On compounds with a large volume per atom in our tests, it missed measured formation enthalpies by 0.06 eV per atom and volumes by 1.7% on average. Its competing phases and elements may have used any of our builds. Put on one zero, their energies agreed within 0.13 meV per atom in nine of ten, but about one magnetic run in fifty ended in another state."}}, "run_times": {"relaxation_and_ground_state": ["The learned potential PET-MAD, first guess at the structure, which DFT may not use (14 atoms): 13 s on 4 vCPUs (AMD EPYC).", "r²SCAN+rVV10 single point, 9 runs (14 atoms): from 16 s (120 k-points, light settings) to 87 s (100 k-points, spin-polarised, light settings) on 4 vCPUs, summing to 7.3 min.", "r²SCAN+rVV10 single point, 3 runs (spin-polarised, light settings): from 8 s (14 atoms, 100 k-points) to 57 s (28 atoms, 60 k-points) on 16 vCPUs (AMD EPYC), summing to 88 s.", "r²SCAN+rVV10 relaxation, 2 runs (14 atoms): 23 s (120 k-points, 6 steps) and 32 s (264 k-points, 5 steps) on 16 vCPUs (AMD EPYC).", "r²SCAN+rVV10 single point with band energies (14 atoms, 120 k-points, bands at 182 k-points): 3 s on one H100 GPU.", "r²SCAN+rVV10 single point with density of states (14 atoms, 72 k-points, 576-point k-mesh for the density of states): 4 s on one H100 GPU.", "r²SCAN+rVV10+SOC single point with density of states (14 atoms, 72 k-points, 576-point k-mesh for the density of states): 50 s on 16 vCPUs (AMD EPYC).", "Together these used 81 vCPU-minutes and 8 s of an H100."]}}